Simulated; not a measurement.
{"formula": "Cu5ZnIn2", "space_group": "P4/mmm", "property": "optical response and colour of a metal", "method": {"name": "r²SCAN", "program": "dft", "known_error": "In our tests on 21 metals, its reflectance near 633 nm missed the measured one by 4 percentage points in the median, but by 19 to 28 in copper, TiN and AuAl₂, and in an earlier test by 38 in VN."}, "notes": ["The spectrum is that of independent particles, without local fields or spin–orbit coupling. The free electrons' damping isn't calculated, but taken as 0.1 eV. The transitions between bands are smeared by 0.1 eV, and their lifetimes, which would smooth peaks and dips, are left out.", "A reflectance is a flat surface's at normal incidence, and the colour is that of its mirror reflection in daylight. They and ε are means over polarisations. The film is free-standing and has that mean ε, and the sunlight is AM1.5G. The sphere is far smaller than the wavelength, and a value for a range is a mean over photon energy. The dip is the lowest clear local minimum from 390 to 750 nm, and its place is only rough.", "r²SCAN puts the filled d bands of Cu too high, so any transitions from them begin too low, in a true metal by some tenths of an eV.", "The lowest plasmon is taken as the first energy at which ε₁ rises through zero with an ε₂ under 2, or under 5 if that zero is sharp. The strongest peak of energy loss can lie far higher. Over 8 eV ε₁ often grazes zero, so the plasmon can be many eV wide, and another zero could have counted. Its energy hasn't been tested against measurement."], "structure": {"cell": {"a": 4.311, "c": 6.09}, "sites": [["Cu", "1a", 0, 0, 0], ["Cu", "4i", 0, 0.5, 0.2472], ["Zn", "1d", 0.5, 0.5, 0.5], ["In", "1b", 0, 0, 0.5], ["In", "1c", 0.5, 0.5, 0]], "relaxed_in": "r²SCAN", "starting_structure": "a calculated one from the Open Quantum Materials Database"}, "values": {"unscreened_plasma_energy_of_free_electrons_eV": 8.7, "polarisation_of_plasmon_and_onset": "none, as they are those of the mean ε", "lowest_plasmon_eV": 12.85, "interband_onset_eV": null, "reflectance_percent": {"450 nm": 59, "550 nm": 55, "633 nm": 47, "650 nm": 45}, "permittivity_at_633_nm": {"ε1": -0.24, "ε2": 13}, "dip_in_reflectance": {"wavelength_nm": 660, "reflectance_percent": 44}, "interband_ε2": {"0.5 eV": 20, "0.75 eV": 3.9, "1 eV": 1.6, "1.25 eV": 0.98, "1.5 eV": 1.1, "2 eV": 13, "3 eV": 14, "5 eV": 5.8}, "plasmonic_quality_−ε1/ε2_at_633_nm": 0.02, "colour_CIELAB": {"L*": 78, "a*": -3, "b*": -5, "C*": 6}, "sunlight_absorbed_by_an_opaque_piece_percent": 25, "daylight_through_a_10_nm_film_percent": 26, "width_of_hyperbolic_range_eV": 0.0, "absorption_of_a_small_sphere_in_water_um2_per_um3": {"400 to 700 nm": 17, "700 to 1350 nm": 3.9}, "mean_interband_ε2_from_800_to_2500_nm": 3.5}, "ground_state": {"method": "r²SCAN", "program": "dft", "energy_above_hull_meV_per_atom": 79, "magnetic_order": "none"}, "notes_on_the_results": {"notes": ["With the transitions between bands, the lowest plasmon lies at 12.85 eV, where the mean ε₁ rises through zero and ε₂, with the free electrons' part, is 0.85.", "Up to 8 eV, the mean ε₂ of the transitions between bands has a local peak of 17 at 2.4 eV. It is already over 1 at 0.3 eV, the lowest energy that is looked at, so no onset is given. A clear window, in which it stays under 1 just above the plasmon, is looked for only where the plasmon lies under 5 eV.", "At 633 nm, by axis, ε is −0.97 + 14i across c and 1.2 + 12i along c. Depending on the polarisation, it reflects 49% across c and 43% along c, a contrast of 5 points by the unrounded values.", "Between 0.5 and 5 eV, a small sphere of it in water absorbs with its most prominent peak at 1.78 eV, where its cross-section for each volume is 33 μm² per μm³ and ε is −4.5 + 4.1i for the polarisation that absorbs most. By 5 eV that cross-section has risen further, to 91. The sphere's plasmon needs ε₁ near −3.5 and a small ε₂.", "From 1.88 eV to 2.11 eV, ε₁ is negative for one polarisation and positive for another. But to count as hyperbolic it has to be larger in size than ε₂ in both, and no such range is 0.05 eV wide. Within that stretch it comes nearest at 1.92 eV, where ε is −1.0 + 12i across c and 0.90 + 10i along c."]}, "run_times": {"this_property": ["r²SCAN single point with independent-particle optics (8 atoms, 490 k-points, 245-point k-mesh for the optics, 104 bands, k·p interpolation between the k-points): 93 s on 4 vCPUs (Intel Xeon)."]}}